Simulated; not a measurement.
{"formula": "Ag2CuInS4", "space_group": "I-4", "property": "lattice thermal conductivity", "of": {"temperature_K": 300}, "method": {"name": "the phonons' Boltzmann equation with three-phonon, four-phonon and isotope scattering but none by electrons, and wave-like tunnelling between branches, on forces from r²SCAN", "program": "The DFT code, phono3py 4.13 and FourPhonon 1.3, with our own scripts for the force constants", "known_error": "In our test on six metals, against the lattice's part in published calculations that have the electrons' scattering, three came within 15% and three were about 2 to 4 times too high, and four carbides and nitrides that we checked for their high values were 4 to 9 times too high."}, "notes": ["Ag and Cu are ordered here on sites with like surroundings, over which a real sample may mix them at random. The conductivity is the ordered model's. Scattering by disorder is left out, so the disordered alloy's may be several times lower, above all where it mixes unlike masses.", "The conductivity is a mean over directions, for the perfect lattice as it is at 0 K, whether or not that survives to this temperature.", "The force constants were fitted to the forces in 178 randomly displaced supercells, without the long-range forces of Born charges, which need a gap.", "In r²SCAN the crystal has no gap, or one of under 0.1 eV. Heat that electrons carry, which is most of a good metal's, is left out, and so is their scattering of phonons. In our test, InAs, InSb and black phosphorus, whose calculated gaps are under 0.1 eV, came within 13% of their measured conductivities. Cu, TiC and θ-TaN came within 15% of the lattice's part in published calculations that have that scattering, but W was 4 times as high. Al was about 2 to 3.5 times as high as published even without it. TiN, HfN, TaC and NbC, which were checked for their high values, were 4 to 9 times as high as published lattice parts.", "The strongest bonds set the cubic forces' share, which says little of a loosely held atom.", "The carriers' medians are weighted by the heat that each mode carries, and that of the free path needn't be the product of the other two. These medians follow whichever modes still carry the heat, so more scattering can raise them.", "Branches are counted from the lowest at each wavevector.", "The phonons' mesh has 1,210 wavevectors, and a listed mode's share of the heat is that of all its equivalent wavevectors together. The modes nearest Γ also stand for the longer waves that the mesh misses, so their shares, and those of the lowest frequencies, depend on the mesh. The four-phonon rates are sampled at random, so the lifetime and share of a mode that is scattered mostly that way can be far off.", "Tunnelling between branches is in the conductivity, and is left out of the shares of the heat and of the medians.", "An element's sites are numbered in the order in which the structure lists them.", "The heat capacity and the diffusivity too are the vibrations' alone.", "The supercells' electrons are smeared by 0.2 eV, which weakens any anomaly that comes from the Fermi surface.", "Wavevectors q are in the reciprocal axes of the conventional cell."], "caution": "Some of these results are doubtful; see the notes after them.", "structure": {"cell": {"a": 5.711, "c": 10.783}, "sites": [["Ag", "2a", 0, 0, 0], ["Ag", "2c", 0, 0.5, 0.25], ["Cu", "2b", 0, 0, 0.5], ["In", "2d", 0, 0.5, 0.75], ["S", "8g", 0.2314, 0.2324, 0.6163]], "relaxed_in": "r²SCAN", "starting_structure": "a calculated one from the Alexandria database"}, "values": {"conductivity_W_per_m_K": 2.8, "conductivity_by_axis_W_per_m_K": {"a": 2.9, "b": 2.9, "c": 2.6}, "isotopically_pure_conductivity_W_per_m_K": 2.8, "conductivity_in_100_nm_grains_W_per_m_K": 1.7, "conductivity_by_axis_within_one_100_nm_grain_W_per_m_K": {"a": 1.7, "b": 1.7, "c": 1.6}, "frequency_below_which_heat_is_carried_in_100_nm_grains_cm-1": {"50%": 34, "90%": 80}, "percent_of_heat_by_the_lowest_three_branches_in_100_nm_grains": 73, "lattice_thermal_diffusivity_mm2_per_s": 1.6, "isochoric_heat_capacity_MJ_per_m3_K": 1.75, "heat_carriers": {"median_free_path_nm": 64, "median_speed_km_per_s": 1.8, "median_lifetime_ps": 28, "percent_of_heat_capacity_that_carries_half_the_heat": 0.64}, "frequency_below_which_heat_is_carried_cm-1": {"50%": 29, "90%": 63}, "percent_of_heat_by_frequency_cm-1": {"0 to 20": 23, "20 to 30": 30, "30 to 40": 22, "40 to 50": 9, "50 to 60": 5, "60 to 70": 3, "70 to 80": 2, "80 to 90": 1, "over 90": 5}, "percent_of_heat_by_branch": {"1": 28, "2": 33, "3": 22, "4": 2, "5": 4, "6": 2, "7 to 24": 9}, "modes_that_carry_the_most_heat": [{"branch": 3, "at": "q = (1/11, 0, 0)", "equivalent_wavevectors": 4, "frequency_cm-1": 21, "speed_km_per_s": 4.0, "lifetime_ps": 76, "percent_of_heat": 6.0}, {"branch": 2, "at": "q = (1/11, 0, 0)", "equivalent_wavevectors": 4, "frequency_cm-1": 12, "speed_km_per_s": 2.1, "lifetime_ps": 230, "percent_of_heat": 5.2}, {"branch": 3, "at": "q = (1/11, 0, 1/5)", "equivalent_wavevectors": 8, "frequency_cm-1": 33, "speed_km_per_s": 3.8, "lifetime_ps": 27, "percent_of_heat": 3.8}, {"branch": 3, "at": "q = (1/11, 1/11, 0)", "equivalent_wavevectors": 4, "frequency_cm-1": 33, "speed_km_per_s": 4.2, "lifetime_ps": 50, "percent_of_heat": 3.8}, {"branch": 2, "at": "q = (1/11, 0, 1/5)", "equivalent_wavevectors": 8, "frequency_cm-1": 16, "speed_km_per_s": 2.0, "lifetime_ps": 83, "percent_of_heat": 3.0}, {"branch": 3, "at": "q = (0, 0, 1/5)", "equivalent_wavevectors": 2, "frequency_cm-1": 23, "speed_km_per_s": 3.7, "lifetime_ps": 69, "percent_of_heat": 2.8}, {"branch": 1, "at": "q = (1/11, 0, 0)", "equivalent_wavevectors": 4, "frequency_cm-1": 10, "speed_km_per_s": 1.9, "lifetime_ps": 130, "percent_of_heat": 2.4}, {"branch": 3, "at": "q = (1/11, 1/11, 1/5)", "equivalent_wavevectors": 8, "frequency_cm-1": 41, "speed_km_per_s": 3.6, "lifetime_ps": 18, "percent_of_heat": 1.9}], "heat_capacity_weighted_anharmonic_linewidth_percent_of_frequency": 2.2, "cubic_forces_at_classical_thermal_displacements_percent_of_harmonic": 27, "four_phonon_percent_of_heat_carrying_phonons_scattering": 25, "tunnelling_percent_of_conductivity": 3}, "ground_state": {"method": "r²SCAN", "program": "dft", "energy_above_hull_meV_per_atom": 78, "magnetic_order": "none"}, "notes_on_the_results": {"notes": ["Its phonons live so long that scattering by electrons, which is left out, may well dominate. So the conductivity may be several times too high, and fall too fast with temperature.", "The conductivity would be 37% higher without four-phonon scattering, and 1% lower in the relaxation-time approximation.", "Our own correction for the longest sound waves, which phono3py's mesh samples poorly, gives 14% of the conductivity.", "The grains' walls are taken to scatter every phonon. The conductivity in grains includes 0.08 W/(m K) of tunnelling, which was calculated again with the walls' scattering added to the modes' widths. The values by axis within one grain include tunnelling.", "By the fitted force constants, the lowest optical mode at Γ is 52 cm⁻¹, moving the atoms mostly perpendicular to c, with 77% of its kinetic energy on Ag (39% on Ag2 and 39% on Ag1) and 14% on S; and the lowest mode of the waves that double the cell, at q = (1/2, 0, 1/2), is 33 cm⁻¹, with 46% of its kinetic energy on Ag (40% on Ag1), 26% on In and 18% on S. Under 40 cm⁻¹ the fit can be off by tens of cm⁻¹, and can hide a weak instability. A mode can be low because its atoms are heavy, so these shares needn't show which atom is held most loosely.", "A separate calculation of its harmonic spectrum, by frozen waves, found no imaginary mode at its own wavevectors."]}, "run_times": {"this_property": ["Drawing of randomly displaced supercells: 2 s on 4 vCPUs (AMD EPYC).", "r²SCAN single point, 182 runs: from 8 s (24 atoms, 36 k-points) to 58 s (40 atoms, 32 k-points) on 16 vCPUs, summing to 75 min.", "phono3py and FourPhonon, phonon Boltzmann transport with three-phonon scattering and randomly sampled four-phonon processes, after a fit of force constants to given forces (8 atoms, 1,210 three-phonon q-points): 2.5 min on 16 vCPUs (AMD EPYC).", "Together these used 21 vCPU-hours."]}}